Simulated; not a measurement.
{"material": "Pnma PtGe(011) on P6₃/m Nb₃Se₄(11-20)", "family": "joints between two conductors", "design": {"substrate": "Nb3Se4", "film": "PtGe", "fit": 1}, "method": "One abrupt interface between two stoichiometric slabs in vacuum, at 0 K, with the film strained to the substrate. Indices are on the axes of each space group's standard setting. Each crystal was relaxed beforehand in r²SCAN+rVV10 in VASP. The learned potential PET-MAD ranked its faces and endings, and with D3 chose the arrangement, and but for magnetic metals and some other magnets set the film's thinning and inner displacements and each slab's far face, which DFT holds as they are. r²SCAN+rVV10 in our DFT code (PAW, 480 eV, dipole correction) relaxed up to 6 Å on each side of the interface, and the same atoms of each slab alone, for up to three pairs of endings. The values are those of the pair with the highest work of separation less the cost of its two cuts, which is the potential's less what the bare slabs gain in DFT.", "check_against_measurements": {"summary": "The works were compared with published values for 30 pairs. The 6 pairs of solid elements, whose values rest on estimated surface energies, were 0.27 J/m² off (root mean square), but the 24 of a metal on a carbide, nitride or boride, mostly measured as liquid drops and then raised by 28% (the median by which the solid metals' calculated surface energies exceed their liquids' measured surface tensions), were 1.3 J/m² too high on average, and their differences hardly beat predicting none (1.15 against 1.26 J/m²). The work functions of 41 faces, nearly all of elements, were 0.31 eV off, and 0.11 eV too low on average. Works between other compounds, and the distance, are unchecked. About a fifth of the library was added after this comparison: most of its magnets, ordered alloys and semimetals, every crystal of over 24 atoms, and those with Pr, Nd or a noble gas.", "properties": {"work of separation": {"bar": "missed, with an error in a change of 1.18 J/m², against a bar of 0.45 and 1.44 for predicting no change", "least_change_taken_as_resolved": "1.45 J/m²"}, "contact potential": {"bar": "missed, with an error in a change of 0.41 eV, against a bar of 0.30 and 0.82 for predicting no change", "least_change_taken_as_resolved": "0.45 eV"}}}, "warnings": ["Nothing tests how far the two crystals would react in time, or whether this interface could be grown. Other faces, endings or oxygen contents can give very different values."], "caution": "Some of these results are doubtful; see the notes after them.", "substrate": {"formula": "Nb3Se4", "space_group": "P6_3/m", "lattice_lengths_A": [10.063, 10.063, 3.47], "face": "(11-20)", "cells_in_the_ending": 1, "outer_planes_before_relaxing": "Se, Nb at 0.7 Å, NbSe at 1.2 Å, NbSe₂ at 2.0 Å (the cut goes through a plane of Se₂, and leaves it partly filled, with Se)", "on_the_relaxed_bare_face": "each element's outermost atom lies at a depth of 0.0 Å for Se and 1.2 Å for Nb", "bare_work_function_eV": 4.72}, "film": {"formula": "PtGe", "space_group": "Pnma", "lattice_lengths_A": [5.757, 3.713, 6.092], "face": "(011)", "cells_in_the_ending": 1, "outer_planes_before_relaxing": "Ge₂, Pt₂ at 0.9 Å, Pt₂ at 1.3 Å, Ge₂ at 2.1 Å", "on_the_relaxed_bare_face": "each element's outermost atom lies at a depth of 0.0 Å for Ge and 1.1 Å for Pt", "note": "The lattice lengths are the unstrained crystal's, and the bare levels the strained film's.", "bare_work_function_eV": 4.87}, "fit": "3 cells of PtGe(011) on 2 of Nb₃Se₄(11-20), with [01-1] along [0001], in 120.9 Å² and 180 atoms; the film is strained by +0.9% and −2.7% in the plane and +0.6% along its normal", "values": {"work_of_separation_J_per_m2": 0.86, "shortest_distance_across_A": 2.48, "contact_potential_eV": 0.15}, "standard_errors": {}, "definitions": {"work_of_separation_J_per_m2": "The energy to part the interface into two relaxed slabs, with the film still strained.", "shortest_distance_across_A": "The shortest distance between an atom of the substrate and one of the film.", "contact_potential_eV": "The film's work function less the substrate's, on the bare faces that join."}, "search": ["the learned potential PET-MAD, with D3's dispersion, relaxed 32 placings, and has a work of separation of 1.06 J/m² for this one", "Nb₃Se₄ ends, before relaxing and in one cell of its face, in Se, Nb at 0.7 Å, NbSe at 1.2 Å, NbSe₂ at 2.0 Å (the cut goes through a plane of Se₂, and leaves it partly filled, with Se)", "PtGe ends, before relaxing and in one cell of its face, in Ge₂, Pt₂ at 0.9 Å, Pt₂ at 1.3 Å, Ge₂ at 2.1 Å"], "other_endings": [], "bonding": "shortest distance across 2.48 Å (Pt–Se, the film's atom first); contacts within 1.17 times their covalent radii and 0.7 Å of both atoms' shortest: Pt–Se 2.5 per nm² at 2.48–2.85 Å, Ge–Nb 6.6 per nm² at 2.63–3.17 Å, Pt–Nb 3.3 per nm² at 2.69–2.91 Å, Ge–Se 0.8 per nm² at 2.76 Å", "structure": {"cell_A": [[6.939, 0.0, 0.0], [0.0, 17.43, 0.0], [0.0, 0.0, 40.96]], "symbols": "Se Nb Se Nb Se Se Nb Nb Se Se Nb Se Nb Se Se Nb Se Nb Se Se Nb Nb Se Se Nb Se Nb Se Se Nb Se Nb Se Se Nb Nb Se Se Nb Se Nb Se Se Nb Se Nb Se Se Nb Nb Se Se Nb Se Nb Se Se Nb Se Nb Se Se Nb Nb Se Se Nb Se Nb Se Se Nb Se Nb Se Se Nb Nb Se Se Nb Se Nb Se Ge Ge Pt Pt Pt Pt Ge Ge Ge Ge Pt Pt Pt Pt Ge Ge Ge Ge Pt Pt Pt Pt Ge Ge Ge Ge Pt Pt Pt Pt Ge Ge Ge Ge Pt Pt Pt Pt Ge Ge Ge Ge Pt Pt Pt Pt Ge Ge Ge Ge Pt Pt Pt Pt Ge Ge Ge Ge Pt Pt Pt Pt Ge Ge Ge Ge Pt Pt Pt Pt Ge Ge Ge Ge Pt Pt Pt Pt Ge Ge Ge Ge Pt Pt Pt Pt Ge Ge Ge Ge Pt Pt Pt Pt Ge Ge", "substrate_atoms": 84, "positions_from_the_learned_potential_A": [[2.61, 2.78, 6.56], [0.87, 1.19, 7.72], [2.6, 12.0, 7.82], [0.87, 4.18, 8.26], [2.61, 16.7, 7.75], [2.6, 6.06, 8.66], [2.6, 14.28, 8.92], [0.87, 12.19, 9.73], [0.87, 2.23, 10.0], [0.87, 9.28, 9.86], [2.6, 4.15, 10.48], [0.87, 14.61, 10.75], [2.6, 7.81, 11.1], [2.6, 11.64, 11.76], [0.87, 5.81, 11.76], [0.87, 9.64, 12.45], [2.6, 2.96, 12.89], [0.87, 13.19, 13.16], [2.6, 8.19, 13.7], [2.6, 14.99, 13.79], [2.6, 5.4, 13.83], [0.87, 3.32, 14.77], [0.87, 11.15, 14.8], [0.87, 0.52, 14.9], [2.6, 12.96, 15.43], [0.87, 5.76, 15.71], [2.6, 16.51, 16.18], [2.62, 2.88, 16.8], [0.85, 14.51, 16.85], [0.85, 0.93, 17.49], [2.62, 11.65, 18.0], [0.89, 4.53, 18.06], [2.6, 16.92, 18.76], [2.62, 6.36, 18.53], [2.54, 14.07, 18.9], [0.88, 11.89, 19.89], [0.88, 2.63, 19.87], [0.99, 9.14, 19.98], [2.63, 4.49, 20.28], [0.83, 14.26, 20.85], [2.66, 8.28, 21.86], [0.99, 6.17, 21.68], [6.08, 2.78, 6.56], [4.34, 1.19, 7.72], [6.07, 12.0, 7.82], [4.34, 4.18, 8.26], [6.08, 16.7, 7.75], [6.07, 6.06, 8.66], [6.07, 14.28, 8.92], [4.34, 12.19, 9.73], [4.34, 2.23, 10.0], [4.34, 9.28, 9.86], [6.07, 4.15, 10.48], [4.34, 14.61, 10.75], [6.07, 7.81, 11.1], [6.07, 11.64, 11.76], [4.34, 5.81, 11.76], [4.34, 9.64, 12.45], [6.07, 2.96, 12.89], [4.34, 13.19, 13.16], [6.07, 8.19, 13.7], [6.07, 14.99, 13.79], [6.07, 5.4, 13.83], [4.34, 3.32, 14.77], [4.34, 11.15, 14.8], [4.34, 0.52, 14.9], [6.07, 12.96, 15.43], [4.34, 5.76, 15.71], [6.07, 16.51, 16.18], [6.08, 2.89, 16.79], [4.33, 14.51, 16.87], [4.36, 0.93, 17.5], [6.04, 11.64, 18.04], [4.37, 4.54, 18.06], [6.08, 16.9, 18.77], [6.1, 6.43, 18.52], [6.09, 14.08, 18.93], [4.3, 12.01, 19.94], [4.41, 2.65, 19.88], [4.34, 9.29, 20.1], [6.13, 4.59, 20.26], [4.25, 14.44, 20.73], [6.13, 8.12, 21.48], [4.3, 6.23, 21.47], [0.87, 12.58, 34.4], [4.33, 13.52, 34.4], [6.42, 14.51, 33.47], [2.96, 11.6, 33.47], [2.31, 14.44, 33.21], [5.78, 0.04, 33.21], [0.91, 16.33, 32.4], [4.38, 15.58, 32.4], [2.65, 12.72, 31.29], [6.12, 13.39, 31.3], [1.21, 14.55, 30.39], [4.69, 11.56, 30.39], [4.11, 14.5, 30.07], [0.65, 17.42, 30.06], [2.71, 16.35, 29.13], [6.17, 15.58, 29.14], [4.5, 12.67, 28.14], [1.04, 13.44, 28.14], [3.09, 14.48, 27.19], [6.55, 11.59, 27.2], [5.99, 14.43, 26.93], [2.49, 17.36, 26.9], [4.57, 16.28, 26.03], [1.07, 15.53, 25.94], [6.33, 12.66, 24.82], [2.98, 13.4, 24.83], [5.02, 14.63, 24.15], [1.48, 11.64, 24.04], [0.91, 14.53, 23.69], [4.29, 0.01, 23.84], [6.35, 16.5, 22.73], [3.03, 15.56, 22.9], [0.87, 6.77, 34.4], [4.33, 7.71, 34.4], [6.42, 8.7, 33.47], [2.96, 5.79, 33.47], [2.31, 8.63, 33.21], [5.78, 11.66, 33.21], [0.91, 10.52, 32.4], [4.38, 9.77, 32.4], [2.65, 6.91, 31.29], [6.12, 7.58, 31.3], [1.21, 8.74, 30.39], [4.69, 5.76, 30.39], [4.11, 8.69, 30.07], [0.65, 11.61, 30.06], [2.71, 10.54, 29.13], [6.17, 9.77, 29.14], [4.5, 6.86, 28.14], [1.04, 7.63, 28.14], [3.09, 8.73, 27.15], [6.57, 5.82, 27.27], [5.98, 8.69, 26.8], [2.53, 11.64, 26.87], [4.56, 10.53, 25.84], [1.08, 9.86, 25.93], [6.36, 6.96, 24.87], [2.64, 7.84, 24.77], [4.75, 8.71, 23.91], [1.52, 5.68, 24.19], [0.6, 8.97, 23.64], [4.41, 11.56, 23.56], [6.51, 10.96, 22.3], [2.65, 10.94, 21.88], [0.87, 0.96, 34.4], [4.33, 1.9, 34.4], [6.42, 2.89, 33.47], [2.96, 17.41, 33.47], [2.31, 2.82, 33.21], [5.78, 5.85, 33.21], [0.91, 4.72, 32.4], [4.38, 3.96, 32.4], [2.65, 1.1, 31.29], [6.12, 1.77, 31.3], [1.21, 2.93, 30.39], [4.69, 17.37, 30.39], [4.11, 2.88, 30.07], [0.65, 5.8, 30.06], [2.71, 4.73, 29.13], [6.17, 3.96, 29.14], [4.5, 1.05, 28.14], [1.04, 1.82, 28.14], [3.11, 2.91, 27.25], [6.57, 17.37, 27.26], [5.99, 2.86, 26.93], [2.49, 5.89, 26.91], [4.57, 4.75, 26.09], [1.1, 4.04, 26.1], [6.32, 0.93, 24.97], [2.77, 1.67, 25.03], [4.78, 2.82, 24.31], [1.4, 17.31, 23.98], [0.78, 2.78, 24.06], [4.4, 5.69, 23.89], [6.16, 4.15, 22.84], [2.83, 3.68, 22.91]], "relaxed_positions_A": [[2.61, 2.78, 6.56], [0.87, 1.19, 7.72], [2.6, 12.0, 7.82], [0.87, 4.18, 8.26], [2.61, 16.7, 7.75], [2.6, 6.06, 8.66], [2.6, 14.28, 8.92], [0.87, 12.19, 9.73], [0.87, 2.23, 10.0], [0.87, 9.28, 9.86], [2.6, 4.15, 10.48], [0.87, 14.61, 10.75], [2.6, 7.81, 11.1], [2.6, 11.64, 11.76], [0.87, 5.81, 11.76], [0.87, 9.64, 12.45], [2.6, 2.96, 12.89], [0.87, 13.19, 13.16], [2.6, 8.19, 13.7], [2.6, 14.99, 13.79], [2.6, 5.4, 13.83], [0.87, 3.32, 14.77], [0.87, 11.15, 14.8], [0.87, 0.52, 14.9], [2.6, 12.96, 15.43], [0.87, 5.76, 15.71], [2.6, 16.5, 16.17], [2.62, 2.87, 16.8], [0.86, 14.49, 16.87], [0.86, 0.92, 17.5], [2.63, 11.62, 18.04], [0.89, 4.49, 18.04], [2.6, 16.9, 18.76], [2.62, 6.33, 18.53], [2.58, 14.06, 18.94], [0.88, 11.89, 19.91], [0.89, 2.59, 19.88], [1.0, 9.15, 20.05], [2.61, 4.46, 20.29], [0.83, 14.24, 20.85], [2.68, 8.23, 21.94], [1.02, 6.11, 21.65], [6.08, 2.78, 6.56], [4.34, 1.19, 7.72], [6.07, 12.0, 7.82], [4.34, 4.18, 8.26], [6.08, 16.7, 7.75], [6.07, 6.06, 8.66], [6.07, 14.28, 8.92], [4.34, 12.19, 9.73], [4.34, 2.23, 10.0], [4.34, 9.28, 9.86], [6.07, 4.15, 10.48], [4.34, 14.61, 10.75], [6.07, 7.81, 11.1], [6.07, 11.64, 11.76], [4.34, 5.81, 11.76], [4.34, 9.64, 12.45], [6.07, 2.96, 12.89], [4.34, 13.19, 13.16], [6.07, 8.19, 13.7], [6.07, 14.99, 13.79], [6.07, 5.4, 13.83], [4.34, 3.32, 14.77], [4.34, 11.15, 14.8], [4.34, 0.52, 14.9], [6.07, 12.96, 15.43], [4.34, 5.76, 15.71], [6.07, 16.49, 16.17], [6.08, 2.88, 16.79], [4.33, 14.5, 16.87], [4.36, 0.92, 17.5], [6.06, 11.62, 18.06], [4.36, 4.5, 18.05], [6.08, 16.88, 18.76], [6.1, 6.38, 18.5], [6.06, 14.08, 18.95], [4.33, 11.98, 19.97], [4.42, 2.65, 19.91], [4.39, 9.27, 20.19], [6.18, 4.56, 20.27], [4.28, 14.4, 20.79], [6.17, 8.0, 21.5], [4.3, 6.21, 21.44], [0.86, 12.61, 34.42], [4.33, 13.55, 34.42], [6.42, 14.54, 33.48], [2.96, 11.63, 33.48], [2.31, 14.47, 33.22], [5.78, 0.07, 33.22], [0.91, 16.37, 32.41], [4.37, 15.61, 32.42], [2.65, 12.75, 31.31], [6.12, 13.42, 31.31], [1.21, 14.58, 30.4], [4.69, 11.6, 30.4], [4.11, 14.53, 30.08], [0.64, 17.45, 30.07], [2.71, 16.38, 29.15], [6.16, 15.61, 29.16], [4.5, 12.7, 28.16], [1.04, 13.47, 28.15], [3.08, 14.47, 27.18], [6.55, 11.63, 27.23], [5.99, 14.48, 26.94], [2.5, 17.38, 26.91], [4.56, 16.28, 26.06], [1.06, 15.59, 25.94], [6.32, 12.7, 24.82], [2.94, 13.44, 24.8], [4.99, 14.65, 24.14], [1.46, 11.68, 24.05], [0.85, 14.6, 23.68], [4.26, 0.01, 23.91], [6.3, 16.51, 22.73], [2.97, 15.64, 22.89], [0.86, 6.8, 34.42], [4.33, 7.74, 34.42], [6.42, 8.73, 33.48], [2.96, 5.82, 33.48], [2.31, 8.66, 33.22], [5.78, 11.69, 33.22], [0.91, 10.56, 32.41], [4.37, 9.8, 32.42], [2.65, 6.94, 31.31], [6.12, 7.61, 31.31], [1.21, 8.77, 30.4], [4.69, 5.79, 30.4], [4.11, 8.72, 30.08], [0.64, 11.64, 30.07], [2.71, 10.57, 29.15], [6.16, 9.8, 29.16], [4.5, 6.89, 28.16], [1.04, 7.66, 28.15], [3.07, 8.74, 27.19], [6.55, 5.85, 27.3], [5.98, 8.74, 26.83], [2.53, 11.62, 26.9], [4.55, 10.54, 25.84], [1.05, 9.9, 25.91], [6.33, 7.01, 24.87], [2.65, 7.83, 24.81], [4.73, 8.73, 23.92], [1.49, 5.72, 24.21], [0.57, 9.01, 23.61], [4.39, 11.59, 23.58], [6.49, 11.04, 22.34], [2.65, 10.91, 21.92], [0.86, 0.99, 34.42], [4.33, 1.93, 34.42], [6.42, 2.92, 33.48], [2.96, 17.44, 33.48], [2.31, 2.85, 33.22], [5.78, 5.88, 33.22], [0.91, 4.75, 32.41], [4.37, 3.99, 32.42], [2.65, 1.13, 31.31], [6.12, 1.8, 31.31], [1.21, 2.96, 30.4], [4.69, 17.41, 30.4], [4.11, 2.91, 30.08], [0.64, 5.83, 30.07], [2.71, 4.76, 29.15], [6.16, 3.99, 29.16], [4.5, 1.08, 28.16], [1.04, 1.86, 28.15], [3.09, 2.92, 27.24], [6.56, 17.42, 27.29], [5.98, 2.9, 26.94], [2.49, 5.89, 26.94], [4.55, 4.78, 26.09], [1.07, 4.08, 26.1], [6.29, 0.96, 24.98], [2.77, 1.72, 25.01], [4.78, 2.84, 24.32], [1.39, 17.36, 24.04], [0.76, 2.8, 24.07], [4.39, 5.71, 23.87], [6.17, 4.21, 22.87], [2.81, 3.71, 22.95]], "largest_force_eV_per_A": 0.07}, "notes_on_the_results": {"warnings": ["The joined cell has rearranged, moving an atom of Ge in PtGe by 1.4 Å, and another search could end elsewhere.", "The crystals have begun to react or mix, and the values include that. These atoms have lost at least half of their shortest bonds to their own crystal, and are bonded to the other: 1 Ge of PtGe (from Pt to Nb)."]}, "run_times": ["structure search with the learned potential PET-MAD and D3 (180 atoms): 417 s on 16 vCPUs (AMD EPYC).", "r²SCAN+rVV10 relaxation of a slab in our DFT code, 3 runs (84 to 180 atoms): 293 to 669 s each on 16 vCPUs (Intel Xeon).", "r²SCAN+rVV10 single point of a slab in our DFT code (180 atoms): 364 s on 60 vCPUs (AMD EPYC).", "r²SCAN+rVV10 single point of a slab in our DFT code, 2 runs (84 to 96 atoms): 177 to 206 s each on 16 vCPUs (Intel Xeon)."]}